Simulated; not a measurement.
{"title": "H₂(g) + Cl* → H* + HCl(g), at a surface Ge atom next to Si on Cl-covered Si(001)-2×1", "sort": "exchange with a surface group", "process": "epitaxy on Si from the vapour, or its doping, pretreatment or contamination", "equation": "H₂(g) + Cl* → H* + HCl(g)", "surface": "Cl-covered Si(001)-2×1: rows of dimers, eight to a cell. Each dangling bond bears Cl. The site is the two atoms of one dimer (Ge and Si), which each bear Cl. The step takes place at the first of those two atoms. In the equation, * marks a group on the surface.", "molecules": ["hydrogen"], "series": [{"series": "exchange with a surface group, as the site's atoms change (reaction: H₂(g) + Cl* → H* + HCl(g); crystal: Si; face: (001)-2×1; cover of the other sites: Cl)", "what_changes": "the site's atoms", "here": "at a surface Ge atom next to Si"}, {"series": "exchange with a surface group, as the reaction changes (crystal: Si; face: (001)-2×1; cover of the other sites: Cl; at a surface Ge atom next to Si)", "what_changes": "the reaction", "here": "H₂(g) + Cl* → H* + HCl(g)"}], "method": {"slab": "The slab has 7 atomic layers, and was built at the bulk's r²SCAN+rVV10 lattice constants. Its lowest two layers are held, as is the underside's ending of H. The top's reconstruction and cover were chosen, and weren't tested against others. For this record DFT relaxed all but the 64 held atoms of the slab's 160 (GeSi₁₁₁H₃₂Cl₁₆), in a periodic cell of 15.37 by 15.37 Å at 90° (2.36 nm²) that is 30 Å high.", "dft": "Plane-wave PAW DFT in our DFT code, with a cutoff of 510 eV (around which the plane waves fade out), the single k-point (0.25, 0.25), Gaussian smearing of 0.02 eV and a dipole correction. Each gas is one molecule in a box, at the same cutoff. Structures were converged on r²SCAN+rVV10's own forces, to 0.03 eV/Å unless a doubt says otherwise, by our optimiser, in which a learned potential only chooses the next point. Each energy is then a single point with a search for lower electronic states, magnetic ones included. The values in HSE06-D3(BJ), rev-vdW-DF2 and RPBE are such single points on r²SCAN+rVV10's structures, and not those methods' own minima or saddles. RPBE has no dispersion term, so can put a state that dispersion binds, as it does a large adsorbed molecule, far too high.", "search": "Paths were searched with the potential PET-MAD (PET-MAD-S 1.6, learned from r²SCAN without spin), with D3(BJ) added. From 1 choice of reacting atoms it relaxed 112 poses with the bonds half made, tried to climb from 18 of them to saddles, and drove the bonds from 26 other starts, and found 2 paths, repeats included. 2 of the lowest paths were then tried in DFT. The record gives one that runs downhill from the gas if there is one, and otherwise the lowest, preferring those without side reactions. Each saddle has a negative curvature in DFT, and was followed down on both sides. A lower path, or another reaction altogether, may exist. Any barrier between the gas and the path's start wasn't searched for in DFT.", "clusters": "A value “on a cluster” is the slab's in HSE06-D3(BJ), plus the named method's less HSE06-D3(BJ)'s on H17ClGeSi8, which is cut from each structure around the reacting atoms, with H on its 15 cut bonds. A gas is its own cluster. Those runs are our DFT code's, all-electron and scalar-relativistic, with the functionals in x2c-TZVPPall with added diffuse functions, and with no counterpoise correction. CCSD(T) is on restricted Hartree–Fock orbitals, with a frozen core and frozen natural orbitals, in x2c-TZVPPall, and MP2 adds the step to x2c-QZVPPall with diffuse functions, without extrapolating. Whatever the cluster leaves out, such as most of a molecule's binding by dispersion, stays the hybrid's. As a test of the cut, the change from r²SCAN+rVV10 to HSE06-D3(BJ) in the barrier differs by 0.01 eV between cluster and slab, or 1% of that value.", "zero_point_terms": "They are harmonic, from the vibrations of 7 atoms at and around the reacting bonds, with all the others held. Each is for r²SCAN+rVV10's own states, and needn't suit a method whose value is between others.", "warnings": "The optimiser's points go through the program's interface for dynamics, which can warn of a trajectory's energy whenever the search jumps to an unrelated structure. A real change of electronic state at a given structure shows against its single point, and is then listed as a doubt."}, "known_errors": ["This sort of step hasn't been checked against measurements. Where 17 of our saddles' energies from the gas were set against experiments, mostly for small molecules on silicon and metals, r²SCAN+rVV10 was off by 0.38 eV on average (70% of their mean size), and too low in 16. On the same structures the error was 0.30 eV (55%) in rev-vdW-DF2, 0.28 eV (51%) in RPBE.", "In 94 random steps of this kind, a second search with two to four times the tries found a path more than 0.1 eV lower, or one with no barrier, in 6, where barriers averaged 1.0 eV. Six slower ones hadn't ended, and neither search can find a mechanism that wasn't among its routes.", "On our structures, mostly of non-metals, VASP's single points repeated 133 of r²SCAN+rVV10's barriers to 0.008 eV on average (1% of their mean size), and 159 reaction energies to 0.012 eV (1%). A finer k-mesh moved such values by under 0.01 eV on average (under 1%), and by 0.17 eV at most.", "Energies are electronic ones, extrapolated to no smearing, with no zero-point, thermal or entropy terms and no spin–orbit coupling. They hold for this slab and coverage, and the slab's size wasn't varied for this case."], "reacting_bonds": {"site_and_mechanism": "the two bonds swap partners", "bonds_to_form": ["H161–Ge11", "H162–Cl159"], "bonds_to_break": ["H161–H162", "Ge11–Cl159"]}, "outcome": "Two saddles were found on the path.", "values": [{"quantity": "barrier", "definition": "The energy of saddle 2 less that of the path's start. It's the path's largest rise from a minimum to a later saddle.", "eV": {"r²SCAN+rVV10": 1.72, "CCSD(T) on a cluster": 1.96, "HSE06-D3(BJ)": 1.74, "rev-vdW-DF2": 1.63, "RPBE": 2.08, "ωB97M-V on a cluster": 1.82}, "agreement": "The slab's 3 methods with dispersion span 0.11 eV, or 6% of r²SCAN+rVV10's value.", "zero_point_term_to_add_eV": {"r²SCAN+rVV10": 0.05}}, {"quantity": "saddle's energy from the gas", "definition": "The energy of saddle 2 less that of the reactants apart. It's negative where the saddle lies below the gas's level.", "eV": {"r²SCAN+rVV10": 1.69, "CCSD(T) on a cluster": 1.91, "HSE06-D3(BJ)": 1.69, "rev-vdW-DF2": 1.59, "RPBE": 2.09, "ωB97M-V on a cluster": 1.78}, "agreement": "The slab's 3 methods with dispersion agree on the sign, and span 0.10 eV, or 6% of r²SCAN+rVV10's value. RPBE, without dispersion, has the same sign as r²SCAN+rVV10.", "zero_point_term_to_add_eV": {"r²SCAN+rVV10": 0.09}}, {"quantity": "reverse barrier", "definition": "The energy of saddle 2 less that of the path's end. It's the largest such rise on the way back from the path's end.", "eV": {"r²SCAN+rVV10": 1.3, "CCSD(T) on a cluster": 1.6, "HSE06-D3(BJ)": 1.35, "rev-vdW-DF2": 1.17, "RPBE": 1.74, "ωB97M-V on a cluster": 1.44}, "agreement": "The slab's 3 methods with dispersion span 0.18 eV, or 14% of r²SCAN+rVV10's value.", "zero_point_term_to_add_eV": {"r²SCAN+rVV10": -0.02}}, {"quantity": "adsorption energy", "definition": "The energy of the path's start less that of the reactants apart. It's negative where the gas binds, before it reacts. Only places near the reacting sites were searched.", "eV": {"r²SCAN+rVV10": -0.03, "CCSD(T) on a cluster": -0.04, "HSE06-D3(BJ)": -0.05, "rev-vdW-DF2": -0.04, "RPBE": 0.01, "ωB97M-V on a cluster": -0.04}, "agreement": "The slab's 3 methods with dispersion agree on the sign, and span 0.02 eV.", "zero_point_term_to_add_eV": {"r²SCAN+rVV10": 0.04}}, {"quantity": "reaction energy", "definition": "The energy of the products apart less that of the reactants apart. It's negative where the step releases energy. The surface after was relaxed from this path's end, and may not be in its lowest form.", "eV": {"r²SCAN+rVV10": 0.54, "CCSD(T) on a cluster": 0.48, "HSE06-D3(BJ)": 0.52, "rev-vdW-DF2": 0.56, "RPBE": 0.31, "ωB97M-V on a cluster": 0.5}, "agreement": "The slab's 3 methods with dispersion agree on the sign, and span 0.04 eV, or 7% of r²SCAN+rVV10's value. RPBE, without dispersion, has the same sign as r²SCAN+rVV10.", "zero_point_term_to_add_eV": {"r²SCAN+rVV10": 0.08}}, {"quantity": "reaction energy before anything leaves", "definition": "The energy of the path's end less that of the reactants apart.", "eV": {"r²SCAN+rVV10": 0.4, "CCSD(T) on a cluster": 0.32, "HSE06-D3(BJ)": 0.34, "rev-vdW-DF2": 0.42, "RPBE": 0.35, "ωB97M-V on a cluster": 0.34}, "agreement": "The slab's 3 methods with dispersion agree on the sign, and span 0.08 eV, or 20% of r²SCAN+rVV10's value. RPBE, without dispersion, has the same sign as r²SCAN+rVV10.", "zero_point_term_to_add_eV": {"r²SCAN+rVV10": 0.1}}, {"quantity": "desorption energy of what leaves", "definition": "The energy of the products apart less that of the path's end. It includes the surface's relaxation afterwards, and no barrier to it was searched for.", "eV": {"r²SCAN+rVV10": 0.15, "CCSD(T) on a cluster": 0.16, "HSE06-D3(BJ)": 0.18, "rev-vdW-DF2": 0.15, "RPBE": -0.04, "ωB97M-V on a cluster": 0.16}, "agreement": "The slab's 3 methods with dispersion agree on the sign, and span 0.03 eV, or 20% of r²SCAN+rVV10's value. RPBE, without dispersion, has the opposite sign to r²SCAN+rVV10.", "zero_point_term_to_add_eV": {"r²SCAN+rVV10": -0.03}}], "rate_constants": {"about": "log₁₀ of rates in s⁻¹ over one saddle at one site, by harmonic transition-state theory. Each takes its method's energies, and r²SCAN+rVV10's quantum vibrations of the atoms that the zero-point terms cover, with those under 50 cm⁻¹ raised to that. The spread is that of the methods with dispersion. It isn't the whole error, since tunnelling, other paths, anharmonic motion and the other atoms' entropy are left out. None is given where a barrier is too low for the theory, or from a molecule that the method binds by under 3kT. They haven't been checked against measurements, and aren't rates of growth or etching.", "tables": [{"of": "From the gas over saddle 2. It's for a free site and an ideal gas at 1 Torr, and holds while adsorbed molecules mostly desorb again. None is given where they would mostly fill the site.", "rates": [{"celsius": 400, "log10_per_second": {"r²SCAN+rVV10": -9.1, "CCSD(T) on a cluster": -10.8, "HSE06-D3(BJ)": -9.1, "rev-vdW-DF2": -8.3, "RPBE": -12.1, "ωB97M-V on a cluster": -9.8}, "spread_in_decades": 2.5}, {"celsius": 600, "log10_per_second": {"r²SCAN+rVV10": -6.1, "CCSD(T) on a cluster": -7.4, "HSE06-D3(BJ)": -6.1, "rev-vdW-DF2": -5.5, "RPBE": -8.4, "ωB97M-V on a cluster": -6.6}, "spread_in_decades": 1.9}, {"celsius": 800, "log10_per_second": {"r²SCAN+rVV10": -4.2, "CCSD(T) on a cluster": -5.2, "HSE06-D3(BJ)": -4.2, "rev-vdW-DF2": -3.7, "RPBE": -6.1, "ωB97M-V on a cluster": -4.6}, "spread_in_decades": 1.5}, {"celsius": 1000, "log10_per_second": {"r²SCAN+rVV10": -2.9, "CCSD(T) on a cluster": -3.8, "HSE06-D3(BJ)": -2.9, "rev-vdW-DF2": -2.5, "RPBE": -4.4, "ωB97M-V on a cluster": -3.2}, "spread_in_decades": 1.3}]}]}, "states": {"about": "All of these are r²SCAN+rVV10's, unless a key names another method. An atom's number is its place in the cell, and a bonded neighbour is any atom within about 1.3 times the sum of the covalent radii, which at a saddle can be a mere contact. Energies count from the surface before the step, with any arriving gas far away. An imaginary wavenumber is from DFT's curvature along a direction that the optimiser's model gave, so its size is a lower limit. Stiff vibrations are the harmonic ones above 1300 cm⁻¹, of the atoms around the reacting bonds alone. Bader's charges are left out where their basins were doubtful, and on a slab with covalent bonds between like atoms, where their signs can mislead. Löwdin's are on another scale, and are too positive by the electrons that their orbitals miss, as their mean shows. A slab's gap and edges are those of the whole thin slab at its k-points, surface states and underside included, so they aren't the material's own. Those points omit Γ, so they can overstate even the slab's gap, and serve only to compare states. Where a molecule has no bound empty level, its LUMO is a state of its box. The dipole is the whole cell's, and is positive where its positive end is on top.", "in_order": [{"state": "the surface before the step", "is": "a minimum", "lengths_Å": {"Ge11–Cl159": 2.16}, "bonded_neighbours_Å": {"Ge11": "Cl159 2.16, Si23 2.40, Si27 2.40, Si12 2.46", "Cl159": "Ge11 2.16"}, "loewdin_charges_e": {"Ge11": 0.25, "Cl159": -0.22, "mean of all atoms": 0.04}, "gap_eV": {"r²SCAN+rVV10": 1.84, "HSE06-D3(BJ)": 2.31}, "band_edges_from_the_vacuum_eV": {"r²SCAN+rVV10": {"highest_filled": -6.41, "lowest_empty": -4.57}, "HSE06-D3(BJ)": {"highest_filled": -6.75, "lowest_empty": -4.44}}, "dipole_e_Å": -1.24}, {"state": "the arriving gas", "is": "a molecule of H₂", "lengths_Å": {"H161–H162": 0.74}, "stiff_vibrations_per_cm": [4431], "bonded_neighbours_Å": {"H161": "H162 0.74", "H162": "H161 0.74"}, "loewdin_charges_e": {"H161": 0.04, "H162": 0.04, "mean of all atoms": 0.04}, "homo_lumo_gap_eV": {"r²SCAN+rVV10": 10.91, "HSE06-D3(BJ)": 11.48}}, {"state": "the path's start", "is": "a minimum", "energy_eV": -0.03, "lengths_Å": {"H161–Ge11": 4.97, "H162–Cl159": 3.53, "H161–H162": 0.74, "Ge11–Cl159": 2.16}, "stiff_vibrations_per_cm": [4414], "bonded_neighbours_Å": {"Ge11": "Cl159 2.16, Si23 2.40, Si27 2.40, Si12 2.46", "Cl159": "Ge11 2.16", "H161": "H162 0.74", "H162": "H161 0.74"}, "loewdin_charges_e": {"Ge11": 0.25, "Cl159": -0.22, "H161": 0.03, "H162": 0.04, "mean of all atoms": 0.04}, "gap_eV": {"r²SCAN+rVV10": 1.84, "HSE06-D3(BJ)": 2.31}, "dipole_e_Å": -1.24}, {"state": "saddle 1", "is": "a saddle", "energy_eV": 1.62, "lengths_Å": {"H161–Ge11": 4.36, "H162–Cl159": 4.87, "H161–H162": 0.74, "Ge11–Cl159": 2.96}, "angles_deg": {"H162–H161–Ge11": 102, "Cl159–Ge11–H161": 86, "H161–H162–Cl159": 103, "Ge11–Cl159–H162": 66}, "imaginary_wavenumber_per_cm": 138, "stiff_vibrations_per_cm": [4402], "bonded_neighbours_Å": {"Ge11": "Si23 2.32, Si27 2.35, Si12 2.44", "Cl159": "Si23 2.33", "H161": "H162 0.74", "H162": "H161 0.74"}, "loewdin_charges_e": {"Ge11": 0.19, "Cl159": -0.34, "H161": 0.03, "H162": 0.05, "mean of all atoms": 0.04}, "gap_eV": {"r²SCAN+rVV10": 0.95, "HSE06-D3(BJ)": 1.37}, "dipole_e_Å": -1.15, "other_bonds_since_the_reactants": "Si23–Cl159 formed"}, {"state": "intermediate 1", "is": "a minimum", "energy_eV": 1.1, "lengths_Å": {"H161–Ge11": 3.43, "H162–Cl159": 3.05, "H161–H162": 0.74, "Ge11–Cl159": 3.62}, "other_bonds_since_the_reactants": "Ge11–Si39 and Si23–Cl159 formed, and Si23–Si39 parted"}, {"state": "saddle 2", "is": "a saddle", "energy_eV": 1.69, "lengths_Å": {"H161–Ge11": 1.9, "H162–Cl159": 2.0, "H161–H162": 0.82, "Ge11–Cl159": 3.25}, "angles_deg": {"H162–H161–Ge11": 91, "Cl159–Ge11–H161": 60, "H161–H162–Cl159": 171, "Ge11–Cl159–H162": 38}, "imaginary_wavenumber_per_cm": 347, "stiff_vibrations_per_cm": [3102], "bonded_neighbours_Å": {"Ge11": "H161 1.90, Si23 2.35, Si27 2.37, Si12 2.43", "Cl159": "Si23 2.55", "H161": "H162 0.82, Ge11 1.90", "H162": "H161 0.82"}, "loewdin_charges_e": {"Ge11": 0.2, "Cl159": -0.41, "H161": 0.06, "H162": 0.17, "mean of all atoms": 0.04}, "gap_eV": {"r²SCAN+rVV10": 1.63, "HSE06-D3(BJ)": 2.09}, "dipole_e_Å": -1.09, "other_bonds_since_the_reactants": "Si23–Cl159 formed"}, {"state": "the path's end", "is": "a minimum", "energy_eV": 0.4, "lengths_Å": {"H161–Ge11": 1.53, "H162–Cl159": 1.29, "H161–H162": 2.76, "Ge11–Cl159": 4.43}, "stiff_vibrations_per_cm": [2103, 2875], "bonded_neighbours_Å": {"Ge11": "H161 1.53, Si23 2.39, Si27 2.39, Si12 2.45", "Cl159": "H162 1.29", "H161": "Ge11 1.53", "H162": "Cl159 1.29"}, "loewdin_charges_e": {"Ge11": 0.03, "Cl159": -0.19, "H161": 0.02, "H162": 0.26, "mean of all atoms": 0.04}, "gap_eV": {"r²SCAN+rVV10": 1.84, "HSE06-D3(BJ)": 2.31}, "dipole_e_Å": -1.27}, {"state": "the surface after the step", "is": "a minimum", "lengths_Å": {"H161–Ge11": 1.53}, "stiff_vibrations_per_cm": [2102], "bonded_neighbours_Å": {"Ge11": "H161 1.53, Si23 2.39, Si27 2.39, Si12 2.45", "H161": "Ge11 1.53"}, "loewdin_charges_e": {"Ge11": 0.04, "H161": 0.02, "mean of all atoms": 0.04}, "gap_eV": {"r²SCAN+rVV10": 1.85, "HSE06-D3(BJ)": 2.31}, "band_edges_from_the_vacuum_eV": {"r²SCAN+rVV10": {"highest_filled": -6.33, "lowest_empty": -4.48}, "HSE06-D3(BJ)": {"highest_filled": -6.67, "lowest_empty": -4.35}}, "dipole_e_Å": -1.13}, {"state": "the leaving gas", "is": "a molecule of HCl", "lengths_Å": {"H162–Cl159": 1.28}, "stiff_vibrations_per_cm": [2970], "bonded_neighbours_Å": {"Cl159": "H162 1.28", "H162": "Cl159 1.28"}, "loewdin_charges_e": {"Cl159": -0.19, "H162": 0.28, "mean of all atoms": 0.05}, "homo_lumo_gap_eV": {"r²SCAN+rVV10": 7.77, "HSE06-D3(BJ)": 8.29}}]}, "structures": {"about": "Positions in Å of the reacting groups and the atoms that hold them, with the vacuum along +z. The slab is periodic in its plane, so two bonded atoms may be printed a cell apart. The minima and saddles are r²SCAN+rVV10's.", "the path's start": "Ge11 8.41 7.69 14.99; Si12 10.87 7.69 14.99; Si23 7.77 5.73 13.76; Si27 7.77 9.65 13.76; Cl159 7.67 7.68 17.02; H161 9.84 9.93 19.19; H162 9.45 9.39 19.53", "saddle 1": "Ge11 8.57 7.71 14.67; Si12 10.99 7.70 14.97; Si23 7.54 5.73 14.06; Si27 7.76 9.70 13.71; Cl159 6.24 6.35 15.89; H161 9.32 9.31 18.65; H162 8.94 8.84 19.08", "saddle 2": "Ge11 8.56 7.72 14.75; Si12 10.98 7.70 14.96; Si23 7.62 5.71 13.98; Si27 7.77 9.70 13.71; Cl159 5.99 6.09 15.90; H161 8.07 7.85 16.59; H162 7.44 7.34 16.48", "the path's end": "Ge11 8.39 7.68 15.05; Si12 10.83 7.69 15.00; Si23 7.78 5.76 13.76; Si27 7.78 9.61 13.77; Cl159 6.75 8.60 19.06; H161 7.85 7.68 16.48; H162 6.99 9.59 18.28"}, "notes_on_the_results": {"doubts": ["By intermediate 1, Si23–Si39 parted too. The equation doesn't show that, and the energies include it."]}, "run_times": ["relaxations with the learned potential PET-MAD and D3(BJ) (160 atoms): 21 s on 8 vCPUs (Intel Xeon).", "search for the step's paths with the learned potential PET-MAD and D3(BJ) (162 atoms): 7,517 s on 16 vCPUs (Intel Xeon).", "r²SCAN+rVV10 relaxation in our DFT code, with the learned potential PET-MAD choosing the steps, 5 runs (160 to 162 atoms): 68 to 120 s each on 16 vCPUs (AMD EPYC).", "r²SCAN+rVV10 single point in our DFT code, with a search for lower electronic states, 10 runs (160 to 162 atoms): 133 to 185 s each on 16 vCPUs (AMD EPYC).", "r²SCAN+rVV10 relaxation of a molecule in our DFT code, with the learned potential PET-MAD choosing the steps, 2 runs (2 atoms): 15 to 21 s each on 8 vCPUs (AMD EPYC).", "r²SCAN+rVV10 single point of a molecule in our DFT code, with a search for lower electronic states, 2 runs (2 atoms): 18 to 20 s each on 8 vCPUs (AMD EPYC, Intel Xeon).", "r²SCAN+rVV10 search for saddles and their ends in our DFT code, with the learned potential PET-MAD choosing the steps (162 atoms): 1,872 s on 16 vCPUs (AMD EPYC).", "rev-vdW-DF2 single point of a molecule in our DFT code, with a search for lower electronic states, 2 runs (2 atoms): 9 to 11 s each on 8 vCPUs (AMD EPYC).", "RPBE single point of a molecule in our DFT code, with a search for lower electronic states, 2 runs (2 atoms): 6 to 7 s each on 8 vCPUs (AMD EPYC).", "HSE06-D3(BJ) single point of a molecule in our DFT code, with a search for lower electronic states, 2 runs (2 atoms): 9 to 13 s each on 8 vCPUs (AMD EPYC).", "rev-vdW-DF2 single point in our DFT code, with a search for lower electronic states (160 atoms): 99 s on 16 vCPUs (AMD EPYC).", "RPBE single point in our DFT code, with a search for lower electronic states (160 atoms): 99 s on 16 vCPUs (AMD EPYC).", "HSE06-D3(BJ) single point in our DFT code, with a search for lower electronic states (160 atoms): 27 s on one H200.", "rev-vdW-DF2 single points on 5 structures in our DFT code, with a search for lower electronic states (162 atoms): 744 s on 16 vCPUs (AMD EPYC).", "RPBE single points on 5 structures in our DFT code, with a search for lower electronic states (162 atoms): 425 s on 16 vCPUs (AMD EPYC).", "HSE06-D3(BJ) single points on 5 structures in our DFT code, with a search for lower electronic states (162 atoms): 108 s on one H200.", "r²SCAN+rVV10 force constants by finite differences in our DFT code, 6 runs (160 to 162 atoms): 472 to 916 s each on 16 vCPUs (AMD EPYC).", "r²SCAN+rVV10 force constants by finite differences in our DFT code, 2 runs (2 atoms): 22 to 29 s each on 8 vCPUs (AMD EPYC, Intel Xeon).", "single points of a molecule or a capped cluster in HSE06-D3(BJ), ωB97M-V, r²SCAN+rVV10, in a triple-zeta basis, in our DFT code, 8 runs (2 to 27 atoms): 4 to 62 s each on 8 vCPUs (AMD EPYC, Intel Xeon).", "CCSD(T) of a molecule or a capped cluster in a triple-zeta basis, with MP2 in a quadruple-zeta one, in our DFT code, 6 runs (25 to 27 atoms): 146 to 182 s each on 32 vCPUs (AMD EPYC).", "CCSD(T) of a molecule or a capped cluster in a triple-zeta basis, with MP2 in a quadruple-zeta one, in our DFT code, 2 runs (2 atoms): 5 to 7 s each on 8 vCPUs (AMD EPYC)."]}